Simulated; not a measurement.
{"series": "Binding of C₂O₄²⁻, to give Pd(II) with n × oxalate, at a net charge of +2 − 2n", "what_changes": "the number of ligands, n", "about": "These values are gathered from the members' own records, and the series may have further members that aren't given here. A pair of members is compared in the methods that have both. The methods disagree on it if two put it in opposite orders, each by more than any stated margin, and it's otherwise too close to tell if one is within that margin. Signs are counted likewise. A percentage is null where the mean size is within the margin. Agreement between methods doesn't show that they're right.", "quantities": [{"quantity": "log₁₀ K of binding, with 12 outer waters", "methods_and_checks": ["Single points in def2-TZVPD and SMD water, with any CCSD(T) in a local approximation (DLPNO) and near its basis limit, on B3LYP-D4's structures and vibrations of the lowest forms that a learned potential proposed, at 25 °C. Any CCSD(T) has ωB97M-V's outer waters. All methods share their arrangements, which scatter by about 6 kJ/mol a solute, so small differences between members may be chance. Against 553 binding constants that were measured, or follow from measured constants, ωB97M-V's values with 12 outer waters were 2.5 powers of ten off on average (50% of their mean size), with a mean error of +1.8. The other methods' average misses were: PBE0-D3(BJ) 3.3, r²SCAN-D4 2.9, CCSD(T) 2.5 (on 131). Between like-charged cases that differ only in the ion or the ligand, the 2741 changes were off by 67% of their measured mean size, and 92% of the 1754 of a power of ten or more had the right sign. Within one oxidation state, the 2708 changes were off by 67% of their measured mean size, and 92% of the 1736 of a power of ten or more had the right sign. The check of ωB97M-V, whose marks were 2 powers of ten, 50% and 85%, was missed."], "members": [{"member": "n = 1", "note": "[Pd(H₂O)₄]²⁺ + C₂O₄²⁻ ⇌ [Pd(C₂O₄)(H₂O)₂] + 2 H₂O. Its record lists a doubt.", "ωB97M-V": 9.2, "PBE0-D3(BJ)": 10.8, "r²SCAN-D4": 11.3, "CCSD(T)": 13.0}, {"member": "n = 2", "note": "[Pd(C₂O₄)(H₂O)₂] + C₂O₄²⁻ ⇌ [Pd(C₂O₄)₂]²⁻ + 2 H₂O.", "ωB97M-V": 4.8, "PBE0-D3(BJ)": 4.9, "r²SCAN-D4": 4.4, "CCSD(T)": 5.2}], "agreement": {"margin": 0.5, "all methods": {"on_each_member's_sign": {"agree": 2, "disagree": 0}, "on_each_pair's_order": {"agree": 1, "disagree": 0}}, "PBE0-D3(BJ) against ωB97M-V": {"on_each_member's_sign": {"agree": 2, "disagree": 0}, "on_each_pair's_order": {"agree": 1, "disagree": 0}, "mean_difference": 0.85, "mean_absolute_difference_as_percent_of_the_mean_size": 12.1, "mean_absolute_difference_in_changes_between_members_as_percent_of_their_mean_size": 34.1}, "r²SCAN-D4 against ωB97M-V": {"on_each_member's_sign": {"agree": 2, "disagree": 0}, "on_each_pair's_order": {"agree": 1, "disagree": 0}, "mean_difference": 0.85, "mean_absolute_difference_as_percent_of_the_mean_size": 17.9, "mean_absolute_difference_in_changes_between_members_as_percent_of_their_mean_size": 56.8}, "CCSD(T) against ωB97M-V": {"on_each_member's_sign": {"agree": 2, "disagree": 0}, "on_each_pair's_order": {"agree": 1, "disagree": 0}, "mean_difference": 2.1, "mean_absolute_difference_as_percent_of_the_mean_size": 30.0, "mean_absolute_difference_in_changes_between_members_as_percent_of_their_mean_size": 77.3}}}, {"quantity": "log₁₀ K of binding, with no outer waters", "methods_and_checks": ["Single points in def2-TZVPD and SMD water, with any CCSD(T) in a local approximation (DLPNO) and near its basis limit, on B3LYP-D4's structures and vibrations of the lowest forms that a learned potential proposed, at 25 °C. Each species' form was chosen by ωB97M-V, allowing for outer waters, and so needn't be its lowest without them, or in another method. Against 553 binding constants that were measured, or follow from measured constants, ωB97M-V's values with no outer waters were 9.3 powers of ten off on average (185% of their mean size), with a mean error of +9.3. The other methods' average misses were: PBE0-D3(BJ) 10.0, r²SCAN-D4 10.1, LC-ωPBE-D3(BJ) 10.4, CCSD(T) 9.1 (on 188). Between like-charged cases that differ only in the ion or the ligand, the 2741 changes were off by 121% of their measured mean size, and 93% of the 1754 of a power of ten or more had the right sign. Within one oxidation state, the 2708 changes were off by 120% of their measured mean size, and 93% of the 1736 of a power of ten or more had the right sign. The check of ωB97M-V, whose marks were 2 powers of ten, 50% and 85%, was missed."], "members": [{"member": "n = 1", "note": "[Pd(H₂O)₄]²⁺ + C₂O₄²⁻ ⇌ [Pd(C₂O₄)(H₂O)₂] + 2 H₂O. Its record lists a doubt.", "ωB97M-V": 24.5, "PBE0-D3(BJ)": 25.6, "r²SCAN-D4": 27.6, "LC-ωPBE-D3(BJ)": 24.9, "CCSD(T)": 28.3}, {"member": "n = 2", "note": "[Pd(C₂O₄)(H₂O)₂] + C₂O₄²⁻ ⇌ [Pd(C₂O₄)₂]²⁻ + 2 H₂O.", "ωB97M-V": 16.0, "PBE0-D3(BJ)": 16.5, "r²SCAN-D4": 17.7, "LC-ωPBE-D3(BJ)": 16.4, "CCSD(T)": 16.4}], "agreement": {"margin": 0.5, "all methods": {"on_each_member's_sign": {"agree": 2, "disagree": 0}, "on_each_pair's_order": {"agree": 1, "disagree": 0}}, "PBE0-D3(BJ) against ωB97M-V": {"on_each_member's_sign": {"agree": 2, "disagree": 0}, "on_each_pair's_order": {"agree": 1, "disagree": 0}, "mean_difference": 0.8, "mean_absolute_difference_as_percent_of_the_mean_size": 4.0, "mean_absolute_difference_in_changes_between_members_as_percent_of_their_mean_size": 7.1}, "r²SCAN-D4 against ωB97M-V": {"on_each_member's_sign": {"agree": 2, "disagree": 0}, "on_each_pair's_order": {"agree": 1, "disagree": 0}, "mean_difference": 2.4, "mean_absolute_difference_as_percent_of_the_mean_size": 11.9, "mean_absolute_difference_in_changes_between_members_as_percent_of_their_mean_size": 16.5}, "LC-ωPBE-D3(BJ) against ωB97M-V": {"on_each_member's_sign": {"agree": 2, "disagree": 0}, "on_each_pair's_order": {"agree": 1, "disagree": 0}, "mean_difference": 0.4, "mean_absolute_difference_as_percent_of_the_mean_size": 2.0, "mean_absolute_difference_in_changes_between_members_as_percent_of_their_mean_size": 0.0}, "CCSD(T) against ωB97M-V": {"on_each_member's_sign": {"agree": 2, "disagree": 0}, "on_each_pair's_order": {"agree": 1, "disagree": 0}, "mean_difference": 2.1, "mean_absolute_difference_as_percent_of_the_mean_size": 10.4, "mean_absolute_difference_in_changes_between_members_as_percent_of_their_mean_size": 40.0}}}, {"quantity": "the product's shortest bond from the centre to that ligand, in Å", "methods_and_checks": ["B3LYP-D4 in C-PCM water, with no outer waters. Each species' form was chosen by ωB97M-V, allowing for outer waters, and so needn't be its lowest without them, or in another method."], "members": [{"member": "n = 1", "note": "In [Pd(C₂O₄)(H₂O)₂].", "B3LYP-D4": 1.991}, {"member": "n = 2", "note": "In [Pd(C₂O₄)₂]²⁻.", "B3LYP-D4": 2.024}]}]}